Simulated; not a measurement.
{"formula": "Tl2SiSeS2", "space_group": "P-1", "property": "refractive index and optical absorption", "method": {"name": "r²SCAN+rVV10 by independent particles, moved to HSE06's gap, without excitons, local fields, phonons or spin–orbit coupling", "program": "dft", "known_error": "In our tests on 54 crystals with direct gaps over 1.2 eV, it missed the refractive index measured below the gap by 3% on average, while Abbe numbers were about a quarter too high, and absorption near the edge was often only half the measured."}, "notes": ["If p, d or f levels of Tl form a band edge, spin–orbit coupling mixes them, which can brighten a weak or forbidden transition, though not one that parity forbids, and can shrink the spread between polarisations.", "The onsets share the error of HSE06's gap. In our tests on 150 semiconductors to which it gave 1 to 4 eV, HSE06 missed the measured gap by 0.3 eV on average, and was up to about 1 eV too narrow in ionic ones.", "Coordinates of k are in the reciprocal axes of the conventional cell.", "The remaining notes are on the crystal's structure and ground state.", "The gap in r²SCAN+rVV10 is typically 20 to 30% too narrow, by our tests.", "With spin–orbit coupling a gap in r²SCAN+rVV10 is usually too narrow, so it needn't be nearer the real one than the gap without."], "caution": "Some of these results are doubtful; see the notes after them.", "values": {"refractive_index_at_long_wavelengths": 2.63, "electronic_permittivity": 6.91, "refractive_index_at_589_nm": 2.87, "refractive_index_at_589_nm_by_polarisation": {"at 27° from b": 2.77, "at 4° from a": 2.85, "at 28° from c": 2.99}, "birefringence_at_long_wavelengths": 0.155, "birefringence_at_589_nm": 0.217, "abbe_number": null, "onset_of_direct_absorption_at_1_per_μm_eV": 2.77, "onset_above_band_gap_eV": 0.39, "onset_of_direct_absorption_at_10_per_μm_eV": 3.02, "direct_absorption_at_589_nm_per_μm": 0, "efficiency_of_an_ideal_solar_cell_0.5_μm_thick_by_direct_absorption_percent": 6.8}, "structure": {"cell": {"a": 6.752, "b": 6.597, "c": 8.323, "alpha": 90.84, "beta": 68.14, "gamma": 70.5}, "sites": [["Tl", "2i", 0.1197, 0.0547, 0.1588], ["Tl", "2i", 0.2509, 0.2958, 0.6129], ["Si", "2i", 0.4307, 0.4511, 0.178], ["Se", "2i", 0.2445, 0.7075, 0.4157], ["S", "2i", 0.2543, 0.5153, 0.0004], ["S", "2i", 0.5039, 0.8682, 0.7722]], "relaxed_in": "r²SCAN+rVV10", "starting_structure": "a calculated one from the Open Quantum Materials Database"}, "ground_state": {"method": "r²SCAN+rVV10", "program": "dft", "energy_above_hull_meV_per_atom": 0, "magnetic_order": "none"}, "notes_on_the_results": {"notes": ["Every transition is moved up by 0.37 eV, which makes the least direct gap 2.61 eV, as in HSE06. The band gap in HSE06 is 2.39 eV, and without phonons nothing is absorbed between the two.", "The transition across r²SCAN+rVV10's least direct gap, at the zone-boundary point k = (0.5, 0.5, 0), is forbidden or nearly so: its Kane energy 2|p|²/m is under 0.01 eV. The first transition at that point whose mean Kane energy is 1 eV or more lies 0.74 eV higher.", "Some polarisation reaches 1 per μm at 2.75 eV, and at 2.84 eV all of them do, a spread of 0.10 eV. The first polarisation lies at 5° from a and the last nearly perpendicular to the ab plane, 89° apart.", "Up to 10 eV, the mean ε₂, smoothed by 0.1 eV, has a peak of 10 at 4.6 eV.", "The mean index rises by 0.2567 from 656 to 486 nm, for an Abbe number of 7.3, which doesn't count, since the crystal absorbs at or near those wavelengths.", "Sunlight (AM1.5G) offers 7.7 mA/cm² above the band gap of 2.39 eV, of which a film 500 nm thick on a mirror, with no reflection at its front, absorbs 3.6 by direct transitions. With only the radiative loss of a perfect absorber with that gap, a film's efficiency would be 6.8%.", "Spin–orbit coupling, which is left out, narrows the least direct gap by 0.21 eV, and may move the onsets by as much."]}, "run_times": {"this_property": ["HSE06 single point with band energies (12 atoms, 36 k-points, bands at 7 k-points): 27 s on 16 vCPUs (Intel Xeon).", "r²SCAN+rVV10 single point with independent-particle optics (12 atoms, 60 k-points, 116 bands, k·p interpolation between the k-points): 26 s on 16 vCPUs (Intel Xeon).", "r²SCAN+rVV10 single point with independent-particle optics (12 atoms, 60 k-points, 1 k-point for the optics, 22 empty bands): 15 s on 16 vCPUs (Intel Xeon).", "Together these used 18 vCPU-minutes."]}}